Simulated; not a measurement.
{"formula": "HfZr2Ni4Sb4", "space_group": "I-42m", "property": "band gap", "method": {"name": "HSE06, without phonons or spin–orbit coupling, but for the values that name the coupling", "program": "dft", "known_error": "In our tests on eight compounds of Cr, Fe, Co or Ni without moments, HSE06's gap was always wider than the measured one, by 0.5 to 2.3 eV, about as much as it lay above plain r²SCAN's."}, "notes": ["HSE06's band edges were sought on its k-mesh, at points where the ground state's bands lie at or near their edges, and where its own levels pointed to a narrower gap. So a place that symmetry doesn't fix is usually taken from those bands, and is only rough.", "The change that spin–orbit coupling makes to the gap is from HSE06 made self-consistent with it.", "Coordinates of k are in the reciprocal axes of the conventional cell."], "values": {"band_gap_eV": 0.84, "gap_type": "indirect", "valence_top_at": "zone-boundary point k = (0.5, 0.5, 0)", "conduction_bottom_at": "near k = (0.07, 0, 1)", "least_direct_gap_eV": 1.38, "least_direct_gap_at": "near k = (0.09, 0.09, 0)", "band_gap_with_spin_orbit_eV": 0.82, "least_direct_gap_with_spin_orbit_eV": 1.33}, "structure": {"cell": {"a": 6.059, "c": 11.991}, "sites": [["Hf", "2a", 0, 0, 0], ["Zr", "4d", 0, 0.5, 0.25], ["Ni", "8i", 0.239, 0.239, 0.1283], ["Sb", "4c", 0, 0.5, 0], ["Sb", "4e", 0, 0, 0.2624]], "relaxed_in": "r²SCAN", "starting_structure": "a calculated one from the Open Quantum Materials Database"}, "ground_state": {"method": "r²SCAN", "program": "dft", "energy_above_hull_meV_per_atom": 1, "band_gap_eV": 0.77, "band_gap_with_spin_orbit_eV": 0.76, "magnetic_order": "none"}, "run_times": {"this_property": ["HSE06 single point with band energies, 2 runs (11 atoms): 33 s (16 k-points, bands at 2 k-points) and 73 s (75 k-points, bands at 9 k-points) on 16 vCPUs (AMD EPYC).", "HSE06+SOC single point with band energies (11 atoms, 16 k-points, bands at 2 k-points): 6.4 min on 16 vCPUs (AMD EPYC).", "Together these used 2.2 vCPU-hours."]}}